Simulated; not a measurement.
{"formula": "Ba6ZnIn2", "space_group": "P4_2/mnm", "property": "relaxed structure and formation energy", "method": {"name": "r²SCAN", "program": "dft", "known_error": "On alloys and other crystals with few anions or none in our tests, it missed measured formation enthalpies by 0.05 eV per atom and volumes by 1.5% on average. Its competing phases and elements may have used any of our builds. Put on one zero, their energies agreed within 0.13 meV per atom in nine of ten, but about one magnetic run in fifty ended in another state."}, "notes": ["A learned potential took the relaxation's first steps, and DFT finished it. No distortion of lower symmetry was looked for, except any that an order of spins or orbitals brings, so the crystal may be unstable against one.", "The hull is built from a list of measured and predicted phases of these elements, in the same method. Most of those were relaxed by a learned potential and then loosely by DFT, which in a few left the potential's cell as it was.", "The states at the Fermi level are averaged over about 0.1 eV.", "A label such as Ba1 counts that element's sites, in the structure's order.", "The formation energy is relative to bcc Ba, hcp Zn and tetragonal In.", "Our list of phases has no other structure of this formula, so none was compared.", "r²SCAN can give a metal moments that are too large, or that the real one lacks, and can choose the wrong order."], "caution": "Some of these results are doubtful; see the notes after them.", "structure": {"cell": {"a": 11.506, "c": 5.96}, "sites": [["Ba", "4f", 0.3859, 0.3859, 0], ["Ba", "8i", 0.0267, 0.2952, 0], ["Zn", "2a", 0, 0, 0], ["In", "4g", 0.299, 0.701, 0]], "relaxed_in": "r²SCAN", "before_relaxation": {"source": "a calculated one from the Alexandria database", "space_group": "P4_2/mnm", "cell": {"a": 11.507, "c": 5.998}, "sites": [["Ba", "4f", 0.3857, 0.3857, 0], ["Ba", "8i", 0.0283, 0.297, 0], ["Zn", "2a", 0, 0, 0], ["In", "4g", 0.2973, 0.7027, 0]]}}, "values": {"formation_energy_eV_per_atom": -0.329, "energy_above_hull_meV_per_atom": 24, "cohesive_energy_eV_per_atom": 2.38, "band_gap_eV": 0.0, "states_at_fermi_level_per_eV_per_atom": 0.56, "unenhanced_sommerfeld_coefficient_mJ_per_K2_per_mol_of_atoms": 1.33, "density_g_per_cm3": 4.71, "volume_Å3_per_atom": 43.84, "magnetic_order": "ferromagnetic", "kind_of_order_is_decided_in_this_method": false, "net_moment_μB_per_formula_unit": 0.27, "dimensions_of_bonding": 3, "is_polar": false, "nearest_neighbours_Å": {"Ba–Zn": 3.41, "Ba–In": 3.75}, "neighbours": {"Ba1": "2 Zn at 3.51 Å, 7 Ba (1 at 3.71, 4 at 3.98 and 2 at 4.26 Å) and 4 In (2 at 3.76 and 2 at 4.23 Å)", "Ba2": "1 Zn at 3.41 Å, 3 In at 3.75 Å and 8 Ba at 3.98 to 4.49 Å", "Zn": "8 Ba (4 at 3.41 and 4 at 3.51 Å) [cube]", "In": "10 Ba (6 at 3.75, 2 at 3.76 and 2 at 4.23 Å)"}, "lowest_mixture_of_other_formulas": [{"formula": "Ba28In11", "space_group": "Imm2", "share_of_atoms": 0.788, "formation_energy_eV_per_atom": -0.395, "structure_is_by_analogy": true}, {"formula": "Ba2Zn3", "space_group": "Immm", "share_of_atoms": 0.151, "formation_energy_eV_per_atom": -0.215, "structure_is_from": "Alexandria"}, {"formula": "Ba2Zn", "space_group": "I4/mmm", "share_of_atoms": 0.061, "formation_energy_eV_per_atom": -0.149, "structure_is_from": "the Materials Project"}], "energy_above_that_mixture_meV_per_atom": 24}, "notes_on_the_results": {"notes": ["A rougher run with slight opposed spins ended close enough in energy to parallel spins that those may not be the lowest, so the kind of order isn't decided.", "The relaxed crystal is itself among the listed phases, one from Alexandria."]}, "run_times": {"relaxation_and_ground_state": ["The learned potential PET-MAD, first guess at the structure, which DFT may not use (18 atoms): 19 s on 4 vCPUs (AMD EPYC).", "r²SCAN single point, 2 runs (18 atoms): 26 s (72 k-points, light settings) and 45 s (12 k-points, spin-polarised) on 4 vCPUs (AMD EPYC).", "r²SCAN single point, 5 runs (spin-polarised, light settings): from 23 s (18 atoms, 72 k-points) to 64 s (36 atoms, 32 k-points) on 16 vCPUs (AMD EPYC), summing to 3.3 min.", "r²SCAN relaxation, 3 runs (spin-polarised): from 53 s (18 atoms, 108 k-points, 2 steps) to 3.7 min (36 atoms, 81 k-points, 4 steps) on 16 vCPUs, summing to 5.8 min.", "r²SCAN relaxation (36 atoms, 81 k-points, spin-polarised, 4 steps): 30 min on 32 vCPUs (AMD EPYC).", "r²SCAN single point (36 atoms, 81 k-points, spin-polarised): 14 min on 32 vCPUs (AMD EPYC).", "r²SCAN single point with band energies (18 atoms, 108 k-points, bands at 53 k-points, spin-polarised): 74 s on 16 vCPUs (AMD EPYC).", "Together these used 26 vCPU-hours."]}}